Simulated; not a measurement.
{"formula": "TiTaSe4", "space_group": "C2/m", "property": "one free layer's structure and bands, and the energy to peel it off the crystal", "method": {"name": "r²SCAN+rVV10", "program": "dft", "known_error": "In our tests its exfoliation energies lay within the wide scatter of measurements for three crystals and 35% under the one measurement for a fourth, and of gapless layers only graphene has been compared, whose work function it put 0.3 eV too low."}, "notes": ["The layer's values leave out spin–orbit coupling.", "The shortest contact between the crystal's layers is Se–Se.", "The layer was relaxed with about 14 Å of vacuum between its images, keeping its symmetry, and wasn't tested for distortions or unstable vibrations. Its cell is converged to about 0.3% by its stress, with any steps made between relaxations in fixed cells.", "The space group and the ground state are the bulk crystal's, as are the sizes of the errors in the later notes, though their warnings about the method hold for the layer too."], "values": {"exfoliation_energy_meV_per_Å2": 22.6, "exfoliation_energy_meV_per_atom": 81, "layer_band_gap_eV": 0.0, "layer_states_at_fermi_level_per_eV_per_atom": 0.37, "layer_work_function_eV": 5.07, "layer_magnetic_order": "none", "layer_thickness_between_outermost_nuclei_Å": 3.18, "layer_strain_when_freed_percent": 0.0, "layer_spacing_in_the_crystal_Å": 6.19, "shortest_contact_between_layers_Å": 3.63}, "structure": {"free_layer": {"layer_group_in_its_standard_setting": "p2/m11", "cell": {"a": 3.515, "b": 6.101, "gamma": 90.0}, "columns": ["element", "x", "y", "height_Å"], "atoms": [["Ti", 0.0, 0.0, 0.0], ["Ta", 0.5, 0.5, 0.0], ["Se", 0.0, 0.6699, -1.592], ["Se", 0.5, 0.1648, -1.562], ["Se", 0.5, 0.8352, 1.562], ["Se", 0.0, 0.3301, 1.592]], "relaxed_in": "r²SCAN+rVV10"}, "bulk_crystal": {"cell": {"a": 13.824, "b": 3.515, "c": 6.101, "beta": 116.33}, "sites": [["Ti", "2a", 0, 0, 0], ["Ta", "2d", 0, 0.5, 0.5], ["Se", "4i", 0.1284, 0, 0.4592], ["Se", "4i", 0.3738, 0, 0.0381]], "relaxed_in": "r²SCAN+rVV10", "starting_structure": "a calculated one from the Open Quantum Materials Database"}}, "ground_state": {"method": "r²SCAN+rVV10", "program": "dft", "energy_above_hull_meV_per_atom": 3, "magnetic_order": "none"}, "run_times": {"this_property": ["r²SCAN+rVV10 single point, 11 runs (6 atoms): from 14 s (144 k-points, spin-polarised, cell with vacuum) to 35 s (1,584 k-points) on 16 vCPUs (AMD EPYC), summing to 4.3 min.", "r²SCAN+rVV10 single point, 2 runs (6 atoms, 144 k-points, cell with vacuum): 11 s each on 4 vCPUs (AMD EPYC).", "r²SCAN+rVV10 relaxation in a fixed cell, 3 runs (6 atoms, 144 k-points, cell with vacuum, 4 steps): 10 to 12 s each on 16 vCPUs, summing to 34 s.", "r²SCAN+rVV10 single point with band energies (6 atoms, 144 k-points, bands at 182 k-points, cell with vacuum): 11 s on 16 vCPUs (AMD EPYC).", "Together these used 82 vCPU-minutes."]}}